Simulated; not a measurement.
{"material": "Si₀.₂₁₈₇₅Ge₀.₇₈₁₂₅/Si₀.₃₇₅Ge₀.₅₉₃₇₅Sn₀.₀₃₁₂₅ on Si₀.₅Ge₀.₅(001)", "family": "junctions of silicon, germanium and tin", "design": {"substrate": "Si0.5Ge0.5", "face": "001", "first": "Si0.21875Ge0.78125", "second": "Si0.375Ge0.59375Sn0.03125"}, "junction": "Si₀.₂₁₈₇₅Ge₀.₇₈₁₂₅/Si₀.₃₇₅Ge₀.₅₉₃₇₅Sn₀.₀₃₁₂₅ on Si₀.₅Ge₀.₅(001)", "substrate": "Si0.5Ge0.5", "face": "001", "method": "VASP. Each layer is strained to the substrate's lattice and relaxed in r²SCAN+rVV10. Its band edges are HSE06's, plus the shift that spin–orbit coupling gives the valence edge in r²SCAN. A superlattice of the two, relaxed in r²SCAN, lines them up. An alloy's conduction edge is the centre of its lowest unfolded valley. Its valence edge comes from the centre of its cell's three top levels, split again by the standard three-band formula, with its parents' calculated splitting under this strain and the cell's own strength of spin–orbit coupling.", "check_against_measurements": {"summary": "Against 19 measured junctions on (001), the barrier for holes missed by 0.10 eV on average, which passed narrowly. Most were measured by only one laboratory each, 17 have pure silicon as one side, and only three differ in tin, by up to 10%. The four barriers for electrons all join silicon to alloys with at most 35% germanium, so those in germanium-rich or tin alloys are unchecked, as are junctions of germanium with its tin alloys, the (110) face and the gaps.", "properties": {"barrier for holes": {"bar": "met", "least_change_taken_as_resolved": "0.2 eV"}, "barrier for electrons": {"bar": "missed, with only four measured junctions against the six needed, though those were 0.05 eV off on average", "least_change_taken_as_resolved": "0.2 eV"}}}, "limits": "The atoms are at rest and the interfaces abrupt. Each layer is taken as coherent and uniform, whether or not it could be grown so. This method's gaps are mostly too small, by up to about 0.3 eV in cubic III–V compounds, 0.5 in cubic II–VI ones and 0.9 in ZnO, so it can close a narrow gap that is really open. Against the centre of the top levels in cells of 256 atoms, in r²SCAN without spin–orbit coupling, an alloy's valence edge was mostly within 0.04 eV, but up to 0.12 too low in alloys of very unlike anions, whose highest, partly localised level lay up to 0.18 above it. The small cell also mixes the valleys, so the conduction edge can lie 0.3 eV above the cell's lowest level, and is then uncertain by about 0.1.", "definition": "A barrier is the step in energy that a carrier meets in passing from the first layer into the second, as the mean of the superlattice's two interfaces. For electrons it is the second layer's conduction edge less the first's, and for holes the first layer's valence edge less the second's.", "barriers_eV": {"HSE06": {"electrons": -0.084, "holes": 0.079}, "HSE06 with spin–orbit coupling": {"electrons": -0.084, "holes": 0.083}}, "alignment_as_calculated": "of type II, with electrons in the second layer and holes in the first, whose edges lie 0.75 eV apart, though its smaller barrier is near enough to zero for the method's error to change the type", "first_layer": {"material": "Si0.21875Ge0.78125", "cell": "one special quasirandom structure of 32 atoms", "unstrained_a_by_Vegards_law_A": 5.602, "mean_strain_in_plane_percent": -1.09, "strain_along_growth_axis_percent": 0.66, "mean_tensile_stress_in_plane_GPa": -1.6, "mean_bond_lengths_A": {"Ge–Ge": 2.431, "Si–Ge": 2.391, "Si–Si": 2.36}, "band_gap_eV": {"HSE06": 0.912, "HSE06 with spin–orbit coupling": 0.832}, "HSE06_valleys_above_conduction_edge_eV": {"Δ": [0.0, 0.0, 0.15], "X": [0.14, 0.14, 0.24], "L": [0.17, 0.16, 0.16, 0.14], "Γ": [0.78]}, "splitting_of_top_two_valence_bands_from_its_parents_under_this_strain_eV": 0.082, "small_cells_own_highest_level_above_the_valence_edge_eV": -0.001, "structure_before_relaxing": {"cell_A": [[7.836, 0.0, 0.0], [0.0, 7.836, 0.0], [0.0, 0.0, 11.32]], "symbols": ["Ge", "Si", "Ge", "Si", "Ge", "Si", "Ge", "Si", "Ge", "Ge", "Si", "Ge", "Ge", "Ge", "Ge", "Ge", "Si", "Si", "Ge", "Ge", "Ge", "Ge", "Ge", "Ge", "Ge", "Ge", "Ge", "Ge", "Ge", "Ge", "Ge", "Ge"], "positions_A": [[0.0, 0.0, 0.707], [1.959, 0.0, 2.122], [1.959, 1.959, 3.537], [0.0, 1.959, 4.952], [0.0, 0.0, 6.367], [1.959, 0.0, 7.782], [1.959, 1.959, 9.197], [0.0, 1.959, 10.612], [0.0, 3.918, 0.707], [1.959, 3.918, 2.122], [1.959, 5.877, 3.537], [0.0, 5.877, 4.952], [0.0, 3.918, 6.367], [1.959, 3.918, 7.782], [1.959, 5.877, 9.197], [0.0, 5.877, 10.612], [3.918, 0.0, 0.707], [5.877, 0.0, 2.122], [5.877, 1.959, 3.537], [3.918, 1.959, 4.952], [3.918, 0.0, 6.367], [5.877, 0.0, 7.782], [5.877, 1.959, 9.197], [3.918, 1.959, 10.612], [3.918, 3.918, 0.707], [5.877, 3.918, 2.122], [5.877, 5.877, 3.537], [3.918, 5.877, 4.952], [3.918, 3.918, 6.367], [5.877, 3.918, 7.782], [5.877, 5.877, 9.197], [3.918, 5.877, 10.612]]}, "structure_after_relaxing": {"cell_A": [[7.836, 0.0, 0.0], [0.0, 7.836, 0.0], [0.0, 0.0, 11.277]], "symbols": ["Ge", "Si", "Ge", "Si", "Ge", "Si", "Ge", "Si", "Ge", "Ge", "Si", "Ge", "Ge", "Ge", "Ge", "Ge", "Si", "Si", "Ge", "Ge", "Ge", "Ge", "Ge", "Ge", "Ge", "Ge", "Ge", "Ge", "Ge", "Ge", "Ge", "Ge"], "positions_A": [[0.004, 0.022, 0.733], [1.976, -0.016, 2.115], [1.936, 1.928, 3.519], [0.005, 1.942, 4.922], [0.031, 0.023, 6.338], [1.951, 0.008, 7.753], [1.936, 1.924, 9.175], [0.009, 1.945, 10.585], [0.01, 3.895, 0.681], [1.951, 3.937, 2.138], [1.958, 5.908, 3.492], [0.029, 5.894, 4.899], [0.004, 3.896, 6.302], [1.954, 3.91, 7.758], [1.959, 5.911, 9.146], [0.004, 5.89, 10.578], [3.914, 0.001, 0.759], [5.86, 0.007, 2.093], [5.9, 1.922, 3.525], [3.914, 1.947, 4.928], [3.888, 0.001, 6.367], [5.886, 0.005, 7.748], [5.9, 1.951, 9.199], [3.909, 1.921, 10.607], [3.909, 3.917, 0.711], [5.886, 3.909, 2.114], [5.877, 5.911, 3.495], [3.888, 5.89, 4.905], [3.914, 3.919, 6.332], [5.881, 3.914, 7.753], [5.877, 5.885, 9.169], [3.913, 5.915, 10.601]]}}, "second_layer": {"material": "Si0.375Ge0.59375Sn0.03125", "cell": "one special quasirandom structure of 32 atoms", "unstrained_a_by_Vegards_law_A": 5.596, "mean_strain_in_plane_percent": -0.98, "strain_along_growth_axis_percent": 0.52, "mean_tensile_stress_in_plane_GPa": -1.4, "mean_bond_lengths_A": {"Ge–Ge": 2.435, "Ge–Sn": 2.553, "Si–Ge": 2.392, "Si–Si": 2.365, "Si–Sn": 2.508}, "band_gap_eV": {"HSE06": 0.907, "HSE06 with spin–orbit coupling": 0.831}, "HSE06_valleys_above_conduction_edge_eV": {"Δ": [0.0, 0.0, 0.1], "X": [0.1, 0.1, 0.18], "L": [0.33, 0.31, 0.32, 0.31], "Γ": [1.1]}, "splitting_of_top_two_valence_bands_from_its_parents_under_this_strain_eV": 0.074, "small_cells_own_highest_level_above_the_valence_edge_eV": 0.002, "structure_before_relaxing": {"cell_A": [[7.836, 0.0, 0.0], [0.0, 7.836, 0.0], [0.0, 0.0, 11.296]], "symbols": ["Si", "Si", "Si", "Ge", "Ge", "Ge", "Si", "Ge", "Si", "Ge", "Ge", "Ge", "Si", "Ge", "Ge", "Ge", "Ge", "Si", "Si", "Si", "Ge", "Si", "Sn", "Ge", "Si", "Si", "Ge", "Ge", "Ge", "Ge", "Ge", "Ge"], "positions_A": [[0.0, 0.0, 0.706], [1.959, 0.0, 2.118], [1.959, 1.959, 3.53], [0.0, 1.959, 4.942], [0.0, 0.0, 6.354], [1.959, 0.0, 7.766], [1.959, 1.959, 9.178], [0.0, 1.959, 10.59], [0.0, 3.918, 0.706], [1.959, 3.918, 2.118], [1.959, 5.877, 3.53], [0.0, 5.877, 4.942], [0.0, 3.918, 6.354], [1.959, 3.918, 7.766], [1.959, 5.877, 9.178], [0.0, 5.877, 10.59], [3.918, 0.0, 0.706], [5.877, 0.0, 2.118], [5.877, 1.959, 3.53], [3.918, 1.959, 4.942], [3.918, 0.0, 6.354], [5.877, 0.0, 7.766], [5.877, 1.959, 9.178], [3.918, 1.959, 10.59], [3.918, 3.918, 0.706], [5.877, 3.918, 2.118], [5.877, 5.877, 3.53], [3.918, 5.877, 4.942], [3.918, 3.918, 6.354], [5.877, 3.918, 7.766], [5.877, 5.877, 9.178], [3.918, 5.877, 10.59]]}, "structure_after_relaxing": {"cell_A": [[7.836, 0.0, 0.0], [0.0, 7.836, 0.0], [0.0, 0.0, 11.251]], "symbols": ["Si", "Si", "Si", "Ge", "Ge", "Ge", "Si", "Ge", "Si", "Ge", "Ge", "Ge", "Si", "Ge", "Ge", "Ge", "Ge", "Si", "Si", "Si", "Ge", "Si", "Sn", "Ge", "Si", "Si", "Ge", "Ge", "Ge", "Ge", "Ge", "Ge"], "positions_A": [[0.015, 0.003, 0.779], [1.933, 0.018, 2.14], [1.975, 1.94, 3.509], [-0.006, 1.979, 4.881], [-0.008, -0.006, 6.316], [1.962, 0.033, 7.765], [1.95, 1.967, 9.178], [0.102, 1.954, 10.662], [-0.01, 3.917, 0.753], [1.963, 3.906, 2.115], [1.952, 5.903, 3.483], [0.017, 5.852, 4.909], [0.02, 3.918, 6.287], [1.931, 3.882, 7.734], [1.954, 5.867, 9.162], [-0.008, 5.884, 10.614], [3.902, -0.003, 0.774], [5.902, 0.033, 2.119], [5.86, 1.965, 3.484], [3.924, 1.95, 4.853], [3.925, 0.022, 6.292], [5.871, -0.079, 7.654], [5.887, 1.942, 9.139], [3.817, 1.986, 10.631], [3.93, 3.922, 0.748], [5.875, 3.884, 2.091], [5.887, 5.869, 3.462], [3.905, 5.884, 4.881], [3.896, 3.893, 6.264], [5.904, 3.996, 7.625], [5.881, 5.898, 9.124], [3.926, 5.854, 10.584]]}}, "superlattice_before_relaxing": {"cell_A": [[7.836, 0.0, 0.0], [0.0, 7.836, 0.0], [0.0, 0.0, 33.792]], "symbols": ["Ge", "Si", "Ge", "Si", "Ge", "Si", "Ge", "Si", "Ge", "Ge", "Si", "Ge", "Ge", "Ge", "Ge", "Ge", "Si", "Si", "Ge", "Ge", "Ge", "Ge", "Ge", "Ge", "Ge", "Ge", "Ge", "Ge", "Ge", "Ge", "Ge", "Ge", "Ge", "Si", "Ge", "Si", "Ge", "Ge", "Si", "Ge", "Si", "Si", "Ge", "Ge", "Ge", "Ge", "Ge", "Ge", "Si", "Si", "Si", "Ge", "Ge", "Ge", "Si", "Ge", "Si", "Ge", "Ge", "Ge", "Si", "Ge", "Ge", "Ge", "Ge", "Si", "Si", "Si", "Ge", "Si", "Sn", "Ge", "Si", "Si", "Ge", "Ge", "Ge", "Ge", "Ge", "Ge", "Si", "Si", "Si", "Ge", "Si", "Ge", "Ge", "Ge", "Ge", "Si", "Si", "Si", "Si", "Si", "Ge", "Ge"], "positions_A": [[0.004, 0.022, 0.733], [1.976, 7.82, 2.115], [1.936, 1.928, 3.519], [0.005, 1.942, 4.922], [0.031, 0.023, 6.338], [1.951, 0.008, 7.753], [1.936, 1.924, 9.175], [0.009, 1.945, 10.585], [0.01, 3.895, 0.681], [1.951, 3.937, 2.138], [1.958, 5.908, 3.492], [0.029, 5.894, 4.899], [0.004, 3.896, 6.302], [1.954, 3.91, 7.758], [1.959, 5.911, 9.146], [0.004, 5.89, 10.578], [3.914, 0.001, 0.759], [5.86, 0.007, 2.093], [5.9, 1.922, 3.525], [3.914, 1.947, 4.928], [3.888, 0.001, 6.367], [5.886, 0.005, 7.748], [5.9, 1.951, 9.199], [3.909, 1.921, 10.607], [3.909, 3.917, 0.711], [5.886, 3.909, 2.114], [5.877, 5.911, 3.495], [3.888, 5.89, 4.905], [3.914, 3.919, 6.332], [5.881, 3.914, 7.753], [5.877, 5.885, 9.169], [3.913, 5.915, 10.601], [0.004, 0.022, 12.01], [1.976, 7.82, 13.392], [1.936, 1.928, 14.797], [0.005, 1.942, 16.199], [0.01, 3.895, 11.959], [1.951, 3.937, 13.415], [1.958, 5.908, 14.769], [0.029, 5.894, 16.177], [3.914, 0.001, 12.036], [5.86, 0.007, 13.371], [5.9, 1.922, 14.802], [3.914, 1.947, 16.206], [3.909, 3.917, 11.988], [5.886, 3.909, 13.391], [5.877, 5.911, 14.773], [3.888, 5.89, 16.183], [0.015, 0.003, 17.695], [1.933, 0.018, 19.056], [1.975, 1.94, 20.425], [7.83, 1.979, 21.797], [7.828, 7.831, 23.232], [1.962, 0.033, 24.681], [1.95, 1.967, 26.094], [0.102, 1.954, 27.578], [7.826, 3.917, 17.669], [1.963, 3.906, 19.031], [1.952, 5.903, 20.399], [0.017, 5.852, 21.826], [0.02, 3.918, 23.203], [1.931, 3.882, 24.65], [1.954, 5.867, 26.078], [7.828, 5.884, 27.53], [3.902, 7.834, 17.69], [5.902, 0.033, 19.035], [5.86, 1.965, 20.4], [3.924, 1.95, 21.769], [3.925, 0.022, 23.208], [5.871, 7.757, 24.57], [5.887, 1.942, 26.055], [3.817, 1.986, 27.547], [3.93, 3.922, 17.664], [5.875, 3.884, 19.007], [5.887, 5.869, 20.378], [3.905, 5.884, 21.797], [3.896, 3.893, 23.18], [5.904, 3.996, 24.541], [5.881, 5.898, 26.04], [3.926, 5.854, 27.5], [0.015, 0.003, 28.946], [1.933, 0.018, 30.307], [1.975, 1.94, 31.676], [7.83, 1.979, 33.048], [7.826, 3.917, 28.92], [1.963, 3.906, 30.282], [1.952, 5.903, 31.65], [0.017, 5.852, 33.076], [3.902, 7.834, 28.941], [5.902, 0.033, 30.286], [5.86, 1.965, 31.651], [3.924, 1.95, 33.02], [3.93, 3.922, 28.914], [5.875, 3.884, 30.258], [5.887, 5.869, 31.629], [3.905, 5.884, 33.047]]}, "superlattice_after_relaxing": {"cell_A": [[7.836, 0.0, 0.0], [0.0, 7.836, 0.0], [0.0, 0.0, 33.792]], "symbols": ["Ge", "Si", "Ge", "Si", "Ge", "Si", "Ge", "Si", "Ge", "Ge", "Si", "Ge", "Ge", "Ge", "Ge", "Ge", "Si", "Si", "Ge", "Ge", "Ge", "Ge", "Ge", "Ge", "Ge", "Ge", "Ge", "Ge", "Ge", "Ge", "Ge", "Ge", "Ge", "Si", "Ge", "Si", "Ge", "Ge", "Si", "Ge", "Si", "Si", "Ge", "Ge", "Ge", "Ge", "Ge", "Ge", "Si", "Si", "Si", "Ge", "Ge", "Ge", "Si", "Ge", "Si", "Ge", "Ge", "Ge", "Si", "Ge", "Ge", "Ge", "Ge", "Si", "Si", "Si", "Ge", "Si", "Sn", "Ge", "Si", "Si", "Ge", "Ge", "Ge", "Ge", "Ge", "Ge", "Si", "Si", "Si", "Ge", "Si", "Ge", "Ge", "Ge", "Ge", "Si", "Si", "Si", "Si", "Si", "Ge", "Ge"], "positions_A": [[-0.007, 0.011, 0.727], [1.986, 7.828, 2.083], [1.938, 1.928, 3.505], [0.009, 1.943, 4.918], [0.034, 0.019, 6.333], [1.95, 0.007, 7.761], [1.935, 1.922, 9.19], [0.011, 1.943, 10.608], [-0.002, 3.907, 0.683], [1.965, 3.931, 2.106], [1.973, 5.91, 3.462], [0.033, 5.895, 4.872], [0.006, 3.9, 6.297], [1.953, 3.911, 7.767], [1.959, 5.913, 9.16], [0.007, 5.892, 10.6], [3.925, 0.043, 0.709], [5.85, 0.021, 2.081], [5.9, 1.921, 3.528], [3.911, 1.947, 4.929], [3.886, 0.001, 6.372], [5.888, 0.004, 7.755], [5.901, 1.95, 9.216], [3.907, 1.92, 10.634], [3.921, 3.875, 0.655], [5.872, 3.897, 2.105], [5.864, 5.914, 3.476], [3.885, 5.892, 4.904], [3.913, 3.92, 6.335], [5.884, 3.915, 7.761], [5.878, 5.886, 9.186], [3.911, 5.916, 10.625], [0.008, 0.022, 12.043], [1.975, 7.816, 13.441], [1.933, 1.929, 14.846], [-0.009, 1.942, 16.249], [0.014, 3.896, 11.981], [1.944, 3.941, 13.459], [1.95, 5.907, 14.832], [0.021, 5.897, 16.263], [3.911, -0.002, 12.072], [5.861, 0.003, 13.403], [5.904, 1.924, 14.823], [3.929, 1.972, 16.239], [3.905, 3.92, 12.023], [5.893, 3.913, 13.417], [5.886, 5.91, 14.814], [3.897, 5.866, 16.23], [-0.003, 0.043, 17.647], [1.928, 0.048, 19.007], [1.975, 1.939, 20.407], [7.828, 1.981, 21.777], [7.831, 7.828, 23.211], [1.961, 0.034, 24.671], [1.948, 1.969, 26.088], [0.104, 1.958, 27.583], [7.812, 3.879, 17.596], [1.958, 3.869, 18.967], [1.944, 5.898, 20.325], [0.029, 5.849, 21.796], [0.024, 3.919, 23.183], [1.929, 3.881, 24.637], [1.952, 5.865, 26.071], [7.827, 5.881, 27.531], [3.921, 7.843, 17.671], [5.908, 0.027, 19.022], [5.86, 1.968, 20.373], [3.925, 1.951, 21.748], [3.922, 0.017, 23.184], [5.871, 7.754, 24.552], [5.887, 1.943, 26.045], [3.813, 1.99, 27.543], [3.944, 3.913, 17.617], [5.88, 3.888, 18.972], [5.895, 5.864, 20.359], [3.892, 5.881, 21.754], [3.892, 3.896, 23.157], [5.904, 3.998, 24.521], [5.882, 5.896, 26.03], [3.926, 5.85, 27.494], [0.019, -0.0, 28.95], [1.94, 0.007, 30.316], [1.986, 1.93, 31.678], [7.837, 1.948, 33.032], [7.827, 3.92, 28.94], [1.97, 3.916, 30.31], [1.964, 5.912, 31.707], [-0.02, 5.887, 33.087], [3.897, 7.831, 28.931], [5.895, 0.037, 30.273], [5.851, 1.95, 31.661], [3.919, 1.918, 33.049], [3.927, 3.924, 28.921], [5.867, 3.882, 30.275], [5.873, 5.886, 31.626], [3.938, 5.919, 33.114]]}, "run_times": ["r²SCAN+rVV10 relaxation of a strained layer in VASP, 2 runs (32 atoms): 1,161 to 1,822 s each on 16 vCPUs (AMD EPYC, Intel Xeon).", "r²SCAN and HSE06 levels of a strained layer in VASP, 2 runs (32 atoms): 2,447 to 3,134 s each on 16 vCPUs (AMD EPYC).", "r²SCAN levels of a strained layer, without and with spin–orbit coupling, in VASP, 2 runs (32 atoms): 832 to 1,109 s each on 16 vCPUs (AMD EPYC).", "r²SCAN relaxation of the superlattice in VASP (96 atoms): 909 s on 60 vCPUs (AMD EPYC)."]}